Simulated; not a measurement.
{"formula": "Ta4MoAs4", "space_group": "I4/m", "property": "electric field gradients and quadrupole couplings", "method": {"name": "r²SCAN", "program": "dft", "known_error": "In our tests on 74 crystals, 83 quadrupole couplings of various elements lay typically 10% from the measured ones, and within 25% four times in five, though small ones can be far off."}, "notes": ["The gradients are for atoms at rest. Vzz is the tensor's principal value of largest size. A coupling is the size of eQVzz/h, for the isotope's tabulated quadrupole moment Q (Stone, IAEA, INDC(NDS)-0833, 2021).", "Spin–orbit coupling is left out, which can move the gradients at and beside Ta. In our tests it moved some heavy elements' by next to nothing, and Bi's in Bi₂Se₃ by over half."], "caution": "Some of these results are doubtful; see the notes after them.", "structure": {"cell": {"a": 9.749, "c": 3.455}, "sites": [["Ta", "8h", 0.3074, 0.3737, 0], ["Mo", "2a", 0, 0, 0], ["As", "8h", 0.0542, 0.2829, 0]], "relaxed_in": "r²SCAN", "starting_structure": "a calculated one, made by putting other elements into a structure from the Materials Project or the Crystallography Open Database and relaxing it with the learned potential PET-OMat"}, "values": {"sites": {"Ta": {"Vzz_1e21_V_per_m2": -12.0, "asymmetry": 0.12, "isotope": "181Ta", "quadrupole_coupling_size_MHz": 921, "highest_NQR_line_MHz": 197}, "Mo": {"Vzz_1e21_V_per_m2": -8.1, "asymmetry": 0.0, "isotope": "95Mo", "quadrupole_coupling_size_MHz": 4.31, "highest_NQR_line_MHz": 1.29}, "As": {"Vzz_1e21_V_per_m2": 10.0, "asymmetry": 0.45, "Vzz_axis": "at right angles to c", "isotope": "75As", "quadrupole_coupling_size_MHz": 75.2, "highest_NQR_line_MHz": 38.9}}}, "ground_state": {"method": "r²SCAN", "program": "dft", "energy_above_hull_meV_per_atom": 0, "magnetic_order": "none"}, "notes_on_the_results": {"notes": ["By Löwdin's projections, As's p orbital along the axis of Vzz holds 1.16 electrons, and the two across it 1.23 each on average. These counts move charge from anions to cations, so they compare only between sites with like neighbours, and to about 0.03 electron. In our tests an imbalance of under 0.2 electron followed the gradient poorly.", "At Ta and Mo, a coarser mesh of k-points may change the gradient by up to a quarter, or by 0.04 × 10²¹ V/m² where it is small."]}, "run_times": {"this_property": ["r²SCAN single point with electric field gradients, 2 runs (9 atoms): 9 s (1,296 k-points) and 22 s (2,592 k-points) on 16 vCPUs.", "r²SCAN single point (9 atoms, 625 k-points): 31 s on 4 vCPUs (AMD EPYC).", "Together these used 10 vCPU-minutes."]}}